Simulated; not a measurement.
{"formula": "Ca2Mg5Si8O22(OH)2", "space_group": "C2/m", "property": "relaxed structure and ground state", "method": {"name": "r²SCANh", "program": "dft", "in_general": "The crystal is relaxed with density functional theory in a plane-wave PAW code, using r²SCANh, a hybrid of r²SCAN with a tenth of exact exchange, with spin. DFT starts from a learned potential's guess (PET-MAD or PET-OMat) where that lies near the starting structure, and from the starting structure too where the guess goes far. A few collinear magnetic orders are tried wherever a moment survives, and the relaxation keeps the starting symmetry unless such an order lowers it. All this is at 0 K, for perfectly ordered crystals, without zero-point energy, spin–orbit coupling, a Hubbard U or long-range dispersion forces. Here r²SCAN relaxes each crystal first and searches its magnetic orders. r²SCANh then relaxes it again on a coarser k-mesh, and its energy is corrected to the usual mesh by the change that r²SCAN shows between the two. That leaves an error of about 2 meV per atom in an insulator, and up to 20 in a metal. Where both functionals give a crystal no moments and a gap of over 0.15 eV, and r²SCAN shows that the coarser mesh displaces its structure, that is corrected in the same way."}, "structure": {"cell": {"a": 9.83, "b": 17.996, "c": 5.268, "beta": 104.7}, "sites": [["Ca", "4g", 0, 0.2778, 0], ["Mg", "2c", 0, 0, 0.5], ["Mg", "4g", 0, 0.0877, 0], ["Mg", "4h", 0, 0.1763, 0.5], ["H", "4i", 0.2108, 0, 0.2662], ["Si", "8j", 0.212, 0.3285, 0.6961], ["Si", "8j", 0.2203, 0.4158, 0.2038], ["O", "4i", 0.1102, 0, 0.2156], ["O", "4i", 0.3365, 0, 0.7906], ["O", "8j", 0.1115, 0.0861, 0.7175], ["O", "8j", 0.1185, 0.1714, 0.2241], ["O", "8j", 0.1346, 0.2517, 0.7079], ["O", "8j", 0.1542, 0.3653, 0.4006], ["O", "8j", 0.1568, 0.3814, 0.9111]], "relaxed_in": "r²SCANh", "starting_structure": "a measured one from the Crystallography Open Database", "before_relaxation": {"space_group": "C2/m", "cell": {"a": 9.836, "b": 18.045, "c": 5.275, "beta": 104.75}, "sites": [["Ca", "4g", 0, 0.278, 0], ["Mg", "2c", 0, 0, 0.5], ["Mg", "4g", 0, 0.0878, 0], ["Mg", "4h", 0, 0.1765, 0.5], ["H", "4i", 0.196, 0, 0.264], ["Si", "8j", 0.2116, 0.3289, 0.6953], ["Si", "8j", 0.2194, 0.4161, 0.2028], ["O", "4i", 0.1085, 0, 0.2155], ["O", "4i", 0.3377, 0, 0.7928], ["O", "8j", 0.1119, 0.0857, 0.718], ["O", "8j", 0.1187, 0.1709, 0.2244], ["O", "8j", 0.1351, 0.2519, 0.7069], ["O", "8j", 0.1534, 0.3656, 0.3995], ["O", "8j", 0.156, 0.3812, 0.9109]]}}, "values": {"volume_Å3_per_atom": 10.99, "density_g_per_cm3": 2.99, "formation_energy_eV_per_atom": -3.02, "band_gap_eV": 6.73, "least_direct_gap_eV": 6.73, "magnetic_order": "none"}, "measured": ["Measured at an unlisted temperature: a = 9.836 Å, b = 18.045 Å, c = 5.275 Å and β = 104.75° (Merli et al., American Mineralogist 85, 532, 2000; COD 9002334). The relaxed volume is 0.4% smaller. In the measured cell, the relaxed fractional coordinates put every atom but H within 0.02 Å of its measured place, and every H within 0.15 Å. A measured place of H is often rough, above all where it was found with X-rays, which hardly see H and put it too near the atom that it is bonded to."], "notes_on_the_results": {"notes": ["Relaxed Ca₂Mg₅Si₈O₂₂(OH)₂: space group C2/m, 41 atoms in the primitive cell, 10.99 Å³ per atom, 2.99 g/cm³", "Neighbours: Ca has 8 O at 2.32 to 2.76 Å. Mg1, Mg2 and Mg3 have 6 O at 2.01 to 2.12 Å [MgO₆ octahedron, angles 80 to 97°]. H has 1 O at 0.96 Å, and faces 1 O at 2.73 Å (O–H···O 117°, beyond van der Waals contact). Si1 and Si2 have 4 O at 1.59 to 1.67 Å [SiO₄ tetrahedron, angles 103 to 118°]. O1 has 1 H at 0.96 Å and 3 Mg (1 at 2.06 and 2 at 2.08 Å). O2 has 2 Si at 1.62 Å (139° apart). O3 has 1 Si at 1.60 Å and 3 Mg (1 at 2.06, 1 at 2.07 and 1 at 2.12 Å). O4 has 1 Si at 1.61 Å, 2 Mg at 2.08 Å and 1 Ca at 2.39 Å. O5 has 1 Si at 1.59 Å, 1 Mg at 2.01 Å and 1 Ca at 2.32 Å. O6 and O7 have 2 Si at 1.63 to 1.67 Å (136 to 138° apart) and 1 Ca at 2.54 to 2.76 Å. The shortest Si–Si distance is 3.03 Å, Mg–Mg 3.07 Å, Ca–Si 3.07 Å, Mg–Si 3.18 Å and Ca–Mg 3.21 Å.", "Formation energy: −3.020 eV per atom, from fcc Ca (space group Fm-3m), hcp Mg (space group P6_3/mmc), H₂ molecules, Si (space group Fd-3m) and O₂ molecules.", "Magnetism: no moments.", "r²SCAN had relaxed the crystal to 11.06 Å³ per atom.", "Band gap (r²SCANh): 6.73 eV, direct, at Γ. The valence bands are as high at the zone-boundary point k = (0, 1, 0), to within 0.01 eV. On this structure r²SCAN's gap is 5.83 eV, and direct. Here k is in the reciprocal axes of the conventional cell."]}, "run_times": {"this_calculation": ["The learned potential PET-MAD, first guess at the structure, which DFT may not use (41 atoms): 13 s on 4 vCPUs (AMD EPYC).", "r²SCAN single point, 3 runs (41 atoms): from 13 s (24 k-points, spin-polarised) to 19 s (105 k-points) on 16 vCPUs (Intel Xeon), summing to 50 s.", "r²SCAN single point (41 atoms, 9 k-points): 22 s on 4 vCPUs (Intel Xeon).", "r²SCAN relaxation (41 atoms, 24 k-points, 5 steps): 13 s on 16 vCPUs (Intel Xeon).", "r²SCANh relaxation (41 atoms, 9 k-points, 5 steps): 58 s on 16 vCPUs (Intel Xeon).", "r²SCAN single point with band energies, 2 runs (41 atoms, 24 k-points): 11 s (bands at 19 k-points) and 20 s (bands at 81 k-points) on 16 vCPUs (AMD EPYC).", "r²SCANh single point (41 atoms, 16 k-points): 16 s on 16 vCPUs (AMD EPYC).", "Together these used 47 vCPU-minutes."]}}